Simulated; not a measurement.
{"formula": "LiCrV(PO4)2F2", "space_group": "P1", "property": "magnetic ordering temperature, exchange couplings and magnons", "method": {"name": "r²SCAN+U (U = 1 eV on Cr and 1 eV on V) fit to collinear orders' energies, with a classical Monte Carlo", "program": "The DFT code and UppASD 6.0.2", "known_error": "On oxides and fluorides with a U it was mostly too low, and came within a quarter of the measured ordering temperature for 7 of 9 in our first test but only 1 of 11 in a second, where it gave 0.1 to 2 times the measured one, and it was far too high for a ferromagnetic iodide."}, "notes": ["The couplings are from the energies of collinear orders, with the relaxed crystal held. 15 runs were made, in cells of up to 30 atoms. The k-meshes have 30 to 60 points.", "The Curie–Weiss temperature is much rougher than an ordering temperature, and can have the wrong sign where couplings compete.", "A coupling's neighbours are the number of such pairs that an atom of its first site has, on average.", "With a U the couplings and magnons may still be too strong. Classical spins order too low, which can hide that in the temperature.", "The remaining notes are on the crystal's structure and ground state.", "In our tests on oxides, the gap in r²SCAN with a U missed measured ones by 0.5 eV on average, and was about as often too wide as too narrow.", "r²SCAN+U can choose the wrong magnetic order, or give one to a crystal that really has none."], "values": {"curie_temperature_K": 19, "mean_field_temperature_K": 32, "curie_weiss_temperature_K": 20, "model_keeps_the_order": true, "magnon_bandwidth_meV": 21, "spin_wave_stiffness_meV_Å2": 17, "exchange_stiffness_pJ_per_m": 0.16, "mean_spins_with_what_they_induce_μB": {"Cr": 3.0, "V": 1.0}, "chief_couplings": [{"pair": "Cr–V", "distance_Å": 3.56, "neighbours": 1, "J_meV": 2.35}, {"pair": "Cr–V", "distance_Å": 3.67, "neighbours": 1, "J_meV": 1.73}, {"pair": "Cr–V", "distance_Å": 5.14, "neighbours": 1, "J_meV": 2.27}, {"pair": "Cr–V", "distance_Å": 5.2, "neighbours": 1, "J_meV": 1.47}, {"pair": "Cr–Cr", "distance_Å": 5.08, "neighbours": 2, "J_meV": -0.13}, {"pair": "Cr–Cr", "distance_Å": 5.26, "neighbours": 2, "J_meV": 0.35}, {"pair": "V–V", "distance_Å": 5.08, "neighbours": 2, "J_meV": 0.35}]}, "structure": {"cell": {"a": 5.075, "b": 5.255, "c": 7.207, "alpha": 109.87, "beta": 106.32, "gamma": 97.27}, "sites": [["Li", "1a", 0, 0, 0], ["Cr", "1a", 0.5714, 0.9316, 0.3222], ["V", "1a", 0.0648, 0.4271, 0.8131], ["P", "1a", 0.4994, 0.5536, 0.575], ["P", "1a", 0.63, 0.3127, 0.0639], ["O", "1a", 0.3073, 0.2223, 0.9442], ["O", "1a", 0.328, 0.5567, 0.7274], ["O", "1a", 0.419, 0.259, 0.41], ["O", "1a", 0.4214, 0.7675, 0.4876], ["O", "1a", 0.7226, 0.0983, 0.1525], ["O", "1a", 0.724, 0.6106, 0.2233], ["O", "1a", 0.7922, 0.2859, 0.905], ["O", "1a", 0.8138, 0.6456, 0.7213], ["F", "1a", 0.2119, 0.7552, 0.081], ["F", "1a", 0.9208, 0.109, 0.5567]], "relaxed_in": "r²SCAN+U (U = 1 eV on Cr and 1 eV on V)", "starting_structure": "a calculated one from the Materials Project"}, "ground_state": {"method": "r²SCAN+U", "program": "dft", "energy_above_hull_meV_per_atom": 5, "magnetic_order": "ferromagnetic"}, "notes_on_the_results": {"notes": ["They are fitted to E = −Σ J e·e over pairs of unit vectors, so a positive J favours parallel spins. There are 7 couplings, out to 5.3 Å, which take in those of longer bonds. The fit has no separate term for one bond within that reach, at 5.26 Å, so its coupling is either missing or taken in by others. The fit misses the energies by 0.04 meV per spin, where those energies span 7.9 meV per spin.", "All of one atom's couplings add up to: Cr +8.28, V +8.52 meV.", "In the model this order is stable against every small turn, so no spiral, canting or other order lies lower.", "The magnons are from linear spin-wave theory without anisotropy. Their stiffness is the geometric mean of three principal values that run from 4.1 to 56 meV Å².", "With the same couplings, quantum spins that all had one S would have mean-field and Curie–Weiss temperatures (S + 1)/S times as large as these classical ones. But the model's moments differ in size, and if the real spins do too, no such factor holds."]}, "run_times": {"this_property": ["r²SCAN+U single point, 2 runs (15 atoms, 60 k-points, spin-polarised): 40 to 44 s each on 4 vCPUs (Intel Xeon).", "r²SCAN+U single point, 13 runs (30 atoms, spin-polarised): from 9 s to 33 s (both of those: 36 k-points) on 16 vCPUs, summing to 5.2 min.", "UppASD, classical Heisenberg Monte Carlo temperature scan with the model's ground state and spin waves (2 spins and 7 couplings per cell, supercells of some thousands of spins): 23 s on 16 vCPUs (AMD EPYC).", "Together these used 94 vCPU-minutes."]}}